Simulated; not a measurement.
{"formula": "ScMgIn2", "space_group": "P4/mmm", "property": "orbital make-up of the electronic states", "method": {"name": "r²SCAN, with Löwdin's projections of the states", "program": "our DFT code", "known_error": "In our tests on 61 crystals, our DFT code and VASP agreed within 0.05 eV on a centre and 1 point on a share nine times in ten, but another choice of orbitals often changes a share by 10 to 60% of itself, and typically moves a centre by 0.1 eV, or by 0.3 for an early metal's d and 0.7 for a metal's p."}, "notes": ["Our DFT code projects the states on free atoms' orbitals, made orthogonal by Löwdin's method, and our own script averages over energy, so counts and shares are approximate.", "A shell's centre is the mean energy of the middle 80% of its filled states, over all its element's atoms, and its marks are the means around their 10% and 90% points. Its count includes its share of the bonds, so a formally empty shell has one too.", "Energies are from the Fermi level, and states are counted down to −17 eV. A shell may have gaps between its marks, so its centre is a mean and needn't be a level. Weight in a distant band can pull a mark far out, and the centre too.", "Densities of states are of both spins, and are converged to about 5%, except beside narrow peaks and in dips. Those at the Fermi level are averaged over about 0.1 eV, so beside a steep edge they take in its tail.", "The rest of the states lies in shells that aren't named, such as most elements' outer s, or in no orbital, as between the atoms. Most metals' empty p shells aren't projected on, so their neighbours' counts and shares take in part of that weight.", "The d shell of Sc is wide enough to take in part of the neighbours' states, so its weight in the filled states and at the Fermi level can be too high.", "These states are calculated without spin–orbit coupling, which would split In 5p."], "structure": {"cell": {"a": 4.485, "c": 4.338}, "sites": [["Sc", "1a", 0, 0, 0], ["Mg", "1c", 0.5, 0.5, 0], ["In", "2e", 0, 0.5, 0.5]], "relaxed_in": "r²SCAN", "starting_structure": "a calculated one from the Alexandria database"}, "values": {"filled_shells": {"Sc 3d": {"electrons_per_atom": 2.1, "centre_eV": -1.47, "lower_mark_eV": -4.6, "upper_mark_eV": -0.3}, "In 5s": {"electrons_per_atom": 1.2, "centre_eV": -5.81, "lower_mark_eV": -8.4, "upper_mark_eV": -2.3}, "In 5p": {"electrons_per_atom": 2.6, "centre_eV": -2.79, "lower_mark_eV": -6.6, "upper_mark_eV": -0.7}}, "states_at_the_fermi_level_per_eV_per_atom": 0.31, "mean_states_per_eV_per_atom_in_ranges_from_the_fermi_level": {"−1.5 to 0 eV": 0.51, "−0.3 to 0 eV": 0.33, "0 to 0.3 eV": 0.32, "0 to 1.5 eV": 0.5}, "shares_at_the_fermi_level_percent": {"Sc 3d": 53, "In 5p": 31, "In 5s": 4, "the rest": 11}, "states_at_the_fermi_level_per_eV_per_atom_of_its_element": {"Sc 3d": 0.66, "In 5s": 0.027, "In 5p": 0.19}}, "ground_state": {"method": "r²SCAN", "program": "our DFT code", "energy_above_hull_meV_per_atom": 0, "magnetic_order": "none"}, "notes_on_the_results": {"notes": ["Within 1.5 eV of the Fermi level the density of states, per eV and atom and averaged over about 0.1 eV, is highest (0.96) at +1.40 eV. Within 1.5 eV of the Fermi level it is lowest (0.30) at +0.05 eV."]}, "run_times": {"this_property": ["Our DFT code, r²SCAN single point with density of states (4 atoms, 8×8×8 k-mesh, 15×15×15 k-mesh for the density of states): 18 s on 4 vCPUs (AMD EPYC)."]}}